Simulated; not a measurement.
{"formula": "Sr2(PO4)I", "space_group": "P2_1/c", "property": "electronic permittivity and Born charges", "method": {"name": "HSE06 perturbation theory, with the ions held, on the structure from r²SCAN", "program": "dft", "known_error": "In our tests of HSE06 on 19 crystals without moments, the electronic permittivity was typically 2% from the measured one, and at worst 35% too low."}, "notes": ["The indices and the reflectance, at normal incidence, hold well below the gap and above the vibrations, and the polarisability is by Clausius and Mossotti's relation. A single permittivity is a mean over directions, and the single index and the reflectance follow from the mean electronic permittivity. The principal indices are listed lowest first, and the birefringence is their spread.", "Tensors have x along a and y in the plane of a and b, and a Born tensor is that of the atom at its site's listed position, with a row for each direction of the field. An element's sites are numbered in the structure's order.", "The structure's stability wasn't tested in HSE06.", "The values leave out spin–orbit coupling.", "The remaining notes are on the crystal's structure and ground state.", "The gap in r²SCAN is typically 20 to 30% too narrow, by our tests.", "With spin–orbit coupling a gap in r²SCAN is usually too narrow, so it needn't be nearer the real one than the gap without."], "caution": "Some of these results are doubtful; see the notes after them.", "values": {"electronic_permittivity": 2.91, "refractive_index": 1.71, "principal_refractive_indices": [1.691, 1.699, 1.73], "birefringence": 0.039, "reflectance_below_the_gap": 0.068, "electronic_polarisability_Å3_per_formula_unit": 14.8, "electronic_permittivity_tensor": [[2.86, 0, 0.01], [0, 2.99, 0], [0.01, 0, 2.88]], "born_charges_e": [{"site": "Sr1", "mean": 2.55, "tensor": [[2.4, 0.05, -0.05], [-0.02, 2.71, 0.09], [-0.09, 0.04, 2.52]]}, {"site": "Sr2", "mean": 2.5, "tensor": [[2.5, -0.03, 0.01], [0.02, 2.56, -0.07], [0.07, -0.01, 2.45]]}, {"site": "P", "mean": 3.26, "tensor": [[3.12, 0.13, -0.02], [0.06, 3.46, 0.13], [0.03, 0.04, 3.2]]}, {"site": "O1", "mean": -1.77, "tensor": [[-1.43, -0.22, 0.05], [-0.25, -2.39, 0.23], [0.06, 0.25, -1.47]]}, {"site": "O2", "mean": -1.79, "tensor": [[-1.42, -0.06, 0.02], [-0.04, -1.74, -0.17], [0, -0.14, -2.22]]}, {"site": "O3", "mean": -1.82, "tensor": [[-1.98, -0.48, 0.39], [-0.42, -1.75, 0.17], [0.34, 0.22, -1.72]]}, {"site": "O4", "mean": -1.79, "tensor": [[-2.09, 0.01, -0.35], [-0.01, -1.63, 0.03], [-0.36, 0.02, -1.65]]}, {"site": "I", "mean": -1.14, "tensor": [[-1.09, 0, -0.06], [0.01, -1.22, -0.15], [-0.05, -0.13, -1.11]]}]}, "structure": {"cell": {"a": 9.157, "b": 8.93, "c": 8.436, "beta": 112.09}, "sites": [["Sr", "4e", 0.1475, 0.1954, 0.0381], ["Sr", "4e", 0.2463, 0.6718, 0.9495], ["P", "4e", 0.0415, 0.5531, 0.2417], ["O", "4e", 0.0684, 0.1121, 0.7113], ["O", "4e", 0.1039, 0.5824, 0.4365], ["O", "4e", 0.1238, 0.6656, 0.1646], ["O", "4e", 0.139, 0.0825, 0.3346], ["I", "4e", 0.4912, 0.0998, 0.743]], "relaxed_in": "r²SCAN", "starting_structure": "a calculated one from the Materials Project"}, "ground_state": {"method": "r²SCAN", "program": "dft", "energy_above_hull_meV_per_atom": 0, "magnetic_order": "none"}, "notes_on_the_results": {"notes": ["Those differ slightly, which adds to the error of any difference between the runs, and can by itself fail a check.", "The field's k-mesh was a little too coarse. So HSE06's response is corrected by two thirds of the change that r²SCAN shows from that mesh to a converged one, since HSE06's electronic permittivity changed by about that share in our tests. Uncorrected, the mean electronic permittivity is 2.90.", "The remaining notes are on the crystal's structure and ground state.", "The ground state's band edges weren't searched for again with spin–orbit coupling, so its gap with that may be too wide."]}, "run_times": {"this_property": ["HSE06 single point (32 atoms, 6 k-points): 21 s on 16 vCPUs (AMD EPYC).", "HSE06 DFPT permittivity and Born charges with their ground state (32 atoms, 6 k-points): 18 min on 32 vCPUs (Intel Xeon).", "r²SCAN DFPT permittivity and Born charges with their ground state (32 atoms, 6 k-points): 2.2 min on 16 vCPUs (Intel Xeon).", "r²SCAN DFPT permittivity and Born charges with their ground state (32 atoms, 16 k-points, further k-points of its own for the field's response): 64 s on 16 vCPUs (AMD EPYC).", "Together these used 10 vCPU-hours."]}}